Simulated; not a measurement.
{"formula": "BaNiF4", "space_group": "Cmc2_1", "property": "Raman spectrum", "method": {"name": "harmonic modes at Γ, from force constants by displacements in r²SCAN+U, and Born charges and Raman tensors by perturbation theory in PBEsol, with Placzek's formula for a powder's areas at 532 nm and 300 K, off resonance", "program": "The DFT code, with our own scripts for the modes, their symmetries and their areas", "known_error": "In our tests on 11 magnets with a gap, ten of them with a U, half of 62 measured Raman lines were met within 1.2%, and nine in ten within 3.8%."}, "notes": ["Strongest means of largest area. Widths aren't calculated, and a narrow line may stand taller.", "At third order the DFT code takes a magnet only in a GGA without a U, whose gap is usually far too narrow, and the response may then be several times too large. So the lines' areas, the permittivity and any longitudinal frequency are unsettled, and nothing that rests on them counts as a value.", "Only a few kinds of bond are examined in naming a mode's motion, so it may also stretch others.", "The magnetic order has less symmetry than the atoms, and the modes are averaged over its domains, so any splitting that it causes is left out.", "Scattering by magnons is left out.", "The remaining notes are on the crystal's structure and ground state.", "In our tests on five chlorides and bromides, the gap in r²SCAN with a U was up to 1.5 eV too narrow. We have tested no fluoride, whose gap may be several eV too narrow.", "r²SCAN+U can choose the wrong magnetic order, or give one to a crystal that really has none."], "caution": "Some of these results are doubtful; see the notes after them.", "values": {"lines_allowed_by_symmetry": 33, "strongest_line_cm-1": null, "strongest_line_percent_of_area": null, "strongest_line_efficiency_1e-9_per_cm_per_sr": null, "total_efficiency_1e-9_per_cm_per_sr": null, "lines": [{"frequency_cm-1": 53, "symmetry": "B2", "area_percent_of_strongest": null, "kinetic_energy_and_motion": "Ba 61%, F 29%"}, {"frequency_cm-1": 77, "symmetry": "A1", "area_percent_of_strongest": null, "kinetic_energy_and_motion": "Ba 79%"}, {"frequency_cm-1": 81, "symmetry": "A2", "area_percent_of_strongest": null, "kinetic_energy_and_motion": "Ba 82%"}, {"frequency_cm-1": 96, "symmetry": "A1", "area_percent_of_strongest": null, "kinetic_energy_and_motion": "F 62%, Ba 26%"}, {"frequency_cm-1": 100, "symmetry": "B2", "area_percent_of_strongest": null, "kinetic_energy_and_motion": "Ba 44%, F 35%, Ni 21%"}, {"frequency_cm-1": 119, "symmetry": "B1", "area_percent_of_strongest": null, "kinetic_energy_and_motion": "Ba 38%, Ni 35%, F 27%"}, {"frequency_cm-1": 143, "symmetry": "A2", "area_percent_of_strongest": null, "kinetic_energy_and_motion": "Ni 73%"}, {"frequency_cm-1": 146, "symmetry": "A1", "area_percent_of_strongest": null, "kinetic_energy_and_motion": "F 43%, Ba 29%, Ni 29%"}, {"frequency_cm-1": 156, "symmetry": "B2", "area_percent_of_strongest": null, "kinetic_energy_and_motion": "F 56%, Ba 33%"}, {"frequency_cm-1": 170, "symmetry": "A1", "area_percent_of_strongest": null, "kinetic_energy_and_motion": "F 95%"}, {"frequency_cm-1": 187, "symmetry": "B2", "area_percent_of_strongest": null, "kinetic_energy_and_motion": "F 88%"}, {"frequency_cm-1": 198, "symmetry": "B1", "area_percent_of_strongest": null, "kinetic_energy_and_motion": "F 86%"}, {"frequency_cm-1": 201, "symmetry": "B2", "area_percent_of_strongest": null, "kinetic_energy_and_motion": "F 85%"}, {"frequency_cm-1": 202, "symmetry": "A2", "area_percent_of_strongest": null, "kinetic_energy_and_motion": "F 98%"}, {"frequency_cm-1": 203, "symmetry": "A1", "area_percent_of_strongest": null, "kinetic_energy_and_motion": "F 94%"}, {"frequency_cm-1": 212, "symmetry": "A2", "area_percent_of_strongest": null, "kinetic_energy_and_motion": "F 97%"}, {"frequency_cm-1": 230, "symmetry": "A1", "area_percent_of_strongest": null, "kinetic_energy_and_motion": "F 78%, Ni 21%"}, {"frequency_cm-1": 230, "symmetry": "B1", "area_percent_of_strongest": null, "kinetic_energy_and_motion": "F 68%, Ni 29%"}, {"frequency_cm-1": 249, "symmetry": "B2", "area_percent_of_strongest": null, "kinetic_energy_and_motion": "F 72%, Ni 28%"}, {"frequency_cm-1": 257, "symmetry": "B2", "area_percent_of_strongest": null, "kinetic_energy_and_motion": "F 83%, Ni 16%"}, {"frequency_cm-1": 261, "symmetry": "A1", "area_percent_of_strongest": null, "kinetic_energy_and_motion": "F 57%, Ni 37%"}, {"frequency_cm-1": 268, "symmetry": "A2", "area_percent_of_strongest": null, "kinetic_energy_and_motion": "F 89%"}, {"frequency_cm-1": 268, "symmetry": "B1", "area_percent_of_strongest": null, "kinetic_energy_and_motion": "F 97%"}, {"frequency_cm-1": 297, "symmetry": "A1", "area_percent_of_strongest": null, "kinetic_energy_and_motion": "F 80%, Ni 20%"}, {"frequency_cm-1": 326, "symmetry": "B2", "area_percent_of_strongest": null, "kinetic_energy_and_motion": "F 80%, Ni 18%"}, {"frequency_cm-1": 333, "symmetry": "A2", "area_percent_of_strongest": null, "kinetic_energy_and_motion": "F 92%; stretches Ni–F"}, {"frequency_cm-1": 342, "symmetry": "B1", "area_percent_of_strongest": null, "kinetic_energy_and_motion": "F 94%; stretches Ni–F"}, {"frequency_cm-1": 349, "symmetry": "A1", "area_percent_of_strongest": null, "kinetic_energy_and_motion": "F 91%; stretches Ni–F"}, {"frequency_cm-1": 404, "symmetry": "B2", "area_percent_of_strongest": null, "kinetic_energy_and_motion": "F 68%, Ni 32%; stretches Ni–F"}, {"frequency_cm-1": 430, "symmetry": "B2", "area_percent_of_strongest": null, "kinetic_energy_and_motion": "F 81%, Ni 19%; stretches Ni–F"}, {"frequency_cm-1": 454, "symmetry": "A1", "area_percent_of_strongest": null, "kinetic_energy_and_motion": "F 81%, Ni 19%; stretches Ni–F"}, {"frequency_cm-1": 462, "symmetry": "A1", "area_percent_of_strongest": null, "kinetic_energy_and_motion": "F 79%, Ni 21%; stretches Ni–F"}, {"frequency_cm-1": 503, "symmetry": "B2", "area_percent_of_strongest": null, "kinetic_energy_and_motion": "F 95%; stretches Ni–F"}], "optical_modes_by_where_symmetry_allows_them": {"Raman": "6A2", "Raman and infrared": "11A1 + 5B1 + 11B2"}, "mean_electronic_permittivity_in_PBEsol": null}, "structure": {"cell": {"a": 4.171, "b": 14.468, "c": 5.801}, "sites": [["Ba", "4a", 0, 0.1453, 0], ["Ni", "4a", 0, 0.4117, 0.0376], ["F", "4a", 0, 0.0803, 0.542], ["F", "4a", 0, 0.3014, 0.2375], ["F", "4a", 0, 0.3318, 0.7663], ["F", "4a", 0, 0.4739, 0.3517]], "relaxed_in": "r²SCAN+U (U = 2.4 eV on Ni)", "starting_structure": "a measured one from the Crystallography Open Database"}, "ground_state": {"method": "r²SCAN+U", "program": "dft", "energy_above_hull_meV_per_atom": 2, "magnetic_order": "antiferromagnetic"}, "notes_on_the_results": {"notes": ["By the unsettled areas, the line of largest area, at 230 cm⁻¹ and of symmetry A1, has an efficiency of 48.8 × 10⁻⁹ per cm and steradian, and 13% of the area of all the transverse lines. Together, they have 383 × 10⁻⁹ per cm and steradian.", "The line at 203 cm⁻¹ is 76% as strong as the strongest, so the calculation's error could make them change places.", "In the vibration at 230 cm⁻¹, with the largest move of an atom taken as 0.1 Å, the first-order changes of length include −0.03 to +0.09 Å for Ni–F (1.95 to 2.09 Å long, and changing most at 2.03) and −0.09 to +0.06 Å for Ba–F (2.62 to 3.02 Å long, and changing most at 2.82).", "For the three strongest lines by the unsettled areas, the sites with at least 15% of the kinetic energy are: F1 (22%), Ni (21%), F2 (20%), F4 (19%) and F3 (17%) in the A1 line at 230 cm⁻¹; F1 (43%), F4 (30%) and F3 (20%) in the A1 line at 203 cm⁻¹; Ba (26%), F3 (21%), F1 (20%) and F4 (17%) in the A1 line at 96 cm⁻¹. An element's sites are numbered in the structure's order.", "The Raman tensors hadn't quite settled with the k-points and the real-space grids. The DFT code bounds their error by 19% of the largest entry, and a strength goes as their square.", "With a least direct gap of only 1.36 eV in PBEsol, the Raman strengths are rough, and in our test a gap of 1.2 eV gave ZnO the wrong strongest line. They grow fast as a gap narrows, so any error in the gap shows in them, and a laser of 2.33 eV that is near the real gap, or above it, gives other strengths, by resonance.", "Polar modes are given at their transverse frequencies, with only the Raman area that is scattered within about 15 cm⁻¹ of those. Their longitudinal and oblique waves scatter at other frequencies, up to 511 cm⁻¹, and are left out of the lines, the total and the shares.", "A separate calculation of its harmonic spectrum, by frozen waves, found no imaginary mode at its own wavevectors."]}, "run_times": {"this_property": ["r²SCAN+U finite-difference Γ-point phonons with their ground state (24 atoms, 24 k-points, spin-polarised): 71 min on 16 vCPUs (Intel Xeon).", "PBEsol single point (24 atoms, 24 k-points, spin-polarised): 19 s on 4 vCPUs (AMD EPYC).", "PBEsol single point (24 atoms, 120 k-points, spin-polarised): 24 s on 16 vCPUs (AMD EPYC).", "PBEsol DFPT Raman tensors and χ⁽²⁾ with their ground state (24 atoms, 36 k-points, 4×4×4 k-mesh for the field's response in a reduced basis, spin-polarised): 28 min on 16 vCPUs (AMD EPYC).", "PBEsol DFPT permittivity and Born charges with their ground state (24 atoms, 24 k-points, further k-points of its own for the field's response, spin-polarised): 34 s on 16 vCPUs (AMD EPYC).", "PBEsol single point with band energies, 2 runs (24 atoms, 120 k-points, spin-polarised): 43 s (bands at 49 k-points) and 55 s (bands at 85 k-points) on 16 vCPUs (AMD EPYC).", "Together these used 27 vCPU-hours."]}}